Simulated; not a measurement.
{"series": "Films of YPd (space group Cmcm) with diffuse faces", "what_changes": "the face and the current's direction", "about": "These values are gathered from the members' own records, and the series may have further members that aren't given here. A pair of members is compared in the methods that have both. The methods disagree on it if two put it in opposite orders, each by more than any stated margin, and it's otherwise too close to tell if one is within that margin. Signs are counted likewise. A percentage is null where the mean size is within the margin. Agreement between methods doesn't show that they're right.", "quantities": [{"quantity": "the resistivity at 10 nm and 295 K, in µΩ cm", "methods_and_checks": ["Plane-wave PAW DFT, on perfect crystals, each at its functional's own 0 K lattice. Each film or square line is a flawless single crystal at 295 K, with the bulk's bands, and with walls that are assumed to scatter every electron diffusely. Grain boundaries, liners, surface states and confinement are left out, so the narrowest widths only show that model's limit. It's solved in the relaxation-time approximation, in which each state takes the transport time of the nearest patch of the Fermi surface in the bulk's full Boltzmann solution for scattering by phonons. A mean is over 192 evenly spread orientations, as for long grains in series. This model passed its lab check on elemental metals' films. With diffuse faces the main method differed from 16 measured rises in resistivity of thin single-crystal films, of 6 elemental metals and nearly all from one laboratory, by 39% on average (12 too low), where our limit for passing is 50%, and gave about half of the one magnet's. It differed from 12 less certain values by a factor of 1.5 on average. An earlier study of this model missed a stricter limit on more films. Lines are unchecked. No compound has a firm check. The indices count a conventional cell whose a, b and c are 3.73, 10.49 and 4.56 Å."], "members": [{"member": "(001), with the current along [100]", "r²SCAN": 18.9, "PBEsol": 18.1, "RPBE": 19.0, "r²SCAN with spin–orbit coupling": 19.1}, {"member": "(001), with the current at right angles to [100]", "r²SCAN": 45.5, "PBEsol": 41.8, "RPBE": 42.5, "r²SCAN with spin–orbit coupling": 45.9}, {"member": "(100), with the current along [001]", "r²SCAN": 12.9, "PBEsol": 12.3, "RPBE": 12.4, "r²SCAN with spin–orbit coupling": 13.2}, {"member": "(100), with the current at right angles to [001]", "r²SCAN": 34.1, "PBEsol": 31.4, "RPBE": 31.6, "r²SCAN with spin–orbit coupling": 34.4}, {"member": "(010), with the current along [100]", "r²SCAN": 18.2, "PBEsol": 17.2, "RPBE": 18.4, "r²SCAN with spin–orbit coupling": 18.5}, {"member": "(010), with the current at right angles to [100]", "r²SCAN": 14.6, "PBEsol": 14.0, "RPBE": 14.2, "r²SCAN with spin–orbit coupling": 14.9}, {"member": "(110), with the current along [001]", "r²SCAN": 13.5, "PBEsol": 12.9, "RPBE": 13.1, "r²SCAN with spin–orbit coupling": 13.8}, {"member": "(110), with the current at right angles to [001]", "r²SCAN": 34.5, "PBEsol": 31.9, "RPBE": 32.3, "r²SCAN with spin–orbit coupling": 34.8}, {"member": "(101), with the current along [10-1]", "r²SCAN": 19.7, "PBEsol": 18.6, "RPBE": 19.6, "r²SCAN with spin–orbit coupling": 20.0}, {"member": "(101), with the current at right angles to [10-1]", "r²SCAN": 41.7, "PBEsol": 38.4, "RPBE": 39.0, "r²SCAN with spin–orbit coupling": 42.2}, {"member": "(011), with the current along [100]", "r²SCAN": 19.0, "PBEsol": 18.1, "RPBE": 19.2, "r²SCAN with spin–orbit coupling": 19.3}, {"member": "(011), with the current at right angles to [100]", "r²SCAN": 38.5, "PBEsol": 35.4, "RPBE": 36.1, "r²SCAN with spin–orbit coupling": 38.9}, {"member": "(111), with the current along [1-10]", "r²SCAN": 39.2, "PBEsol": 36.1, "RPBE": 36.9, "r²SCAN with spin–orbit coupling": 39.6}, {"member": "(111), with the current at right angles to [1-10]", "r²SCAN": 19.6, "PBEsol": 18.4, "RPBE": 19.3, "r²SCAN with spin–orbit coupling": 19.9}], "agreement": {"margin": 0.3, "all methods": {"on_each_member's_sign": {"agree": 14, "disagree": 0}, "on_each_pair's_order": {"agree": 87, "disagree": 0, "too_close_to_tell": 4}}, "PBEsol against r²SCAN": {"on_each_member's_sign": {"agree": 14, "disagree": 0}, "on_each_pair's_order": {"agree": 87, "disagree": 0, "too_close_to_tell": 4}, "mean_difference": -1.81, "mean_absolute_difference_as_percent_of_the_mean_size": 6.8, "mean_absolute_difference_in_changes_between_members_as_percent_of_their_mean_size": 10.0}, "RPBE against r²SCAN": {"on_each_member's_sign": {"agree": 14, "disagree": 0}, "on_each_pair's_order": {"agree": 87, "disagree": 0, "too_close_to_tell": 4}, "mean_difference": -1.16, "mean_absolute_difference_as_percent_of_the_mean_size": 4.7, "mean_absolute_difference_in_changes_between_members_as_percent_of_their_mean_size": 10.5}, "r²SCAN with spin–orbit coupling against r²SCAN": {"on_each_member's_sign": {"agree": 14, "disagree": 0}, "on_each_pair's_order": {"agree": 89, "disagree": 0, "too_close_to_tell": 2}, "mean_difference": 0.329, "mean_absolute_difference_as_percent_of_the_mean_size": 1.2, "mean_absolute_difference_in_changes_between_members_as_percent_of_their_mean_size": 0.5}}}]}